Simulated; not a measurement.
{"formula": "Sc4InSbO", "space_group": "Cmcm", "property": "Mössbauer parameters", "of": {"nucleus": "121Sb"}, "method": {"name": "r²SCAN", "program": "dft", "known_error": "In our tests its isomer shifts missed 16 measured ones by 0.5 mm/s on average, and its quadrupole couplings missed 83 measured ones of various elements, three of them Sb's, by 10% in the median."}, "notes": ["The parameters are for atoms at rest. Velocities are for the γ ray of 37.13 keV. The coupling is eQVzz, for the ground level's tabulated quadrupole moment Q of −543 mb (Stone, IAEA, INDC(NDS)-0833, 2021).", "The hyperfine field rests on the calculated magnetic order, leaves out its orbital and dipolar parts, and isn't given as a value. At Sb in Pd₂MnSb it was 15% too large (Phys. Rev. C 13, OSTI 7362589).", "The isomer shift is against InSb, from the density at the nucleus by a straight line that is fitted to the measured shifts of 16 sites. In our tests that line put InSb itself at +0.47 mm/s, and not at zero. How well it ranks similar crystals hasn't been tested.", "Spin–orbit coupling is left out, which can move the gradients at and beside In and Sb. In our tests it moved some heavy elements' by next to nothing, and Bi's in Bi₂Se₃ by over half.", "The gradients are those of the magnetic state, whose order, uneven filling of the orbitals or slight distortion can give a site a gradient or an asymmetry that the structure's symmetry forbids."], "caution": "The crystal's structure or ground state is in some doubt; see the notes after the results.", "values": {"sites": {"Sb": {"isomer_shift_mm_per_s": 1.81, "quadrupole_coupling_mm_per_s": 1.52, "Vzz_1e21_V_per_m2": -3.46, "asymmetry": 0.1, "Vzz_axis": "along b (towards a neighbouring Sc)", "contact_hyperfine_field_T": null}}}, "structure": {"cell": {"a": 6.077, "b": 15.305, "c": 6.076}, "sites": [["Sc", "4c", 0, 0.0863, 0.25], ["Sc", "4c", 0, 0.4139, 0.25], ["Sc", "8d", 0.25, 0.25, 0], ["In", "4c", 0, 0.6074, 0.25], ["Sb", "4c", 0, 0.8918, 0.25], ["O", "4c", 0, 0.2497, 0.25]], "relaxed_in": "r²SCAN", "starting_structure": "a calculated one from the Alexandria database"}, "ground_state": {"method": "r²SCAN", "program": "dft", "energy_above_hull_meV_per_atom": 73, "magnetic_order": "ferromagnetic"}, "notes_on_the_results": {"notes": ["At Sb the calculation gives a contact hyperfine field of −12.5 T, counted as positive along the crystal's net spin moment.", "By Löwdin's projections, Sb's valence shell holds 1.56 s and 4.03 p electrons, of which the p orbital along the axis of Vzz holds 1.37 electrons, and the two across it 1.33 each on average. These counts move charge from anions to cations, so they compare only between sites with like neighbours, and to about 0.03 electron. In our tests an imbalance of under 0.2 electron followed the gradient poorly. In a few test crystals an s electron was worth about −19 mm/s of shift, and a p electron +1.", "The remaining notes are on the crystal's structure and ground state.", "DFT often gives a metal weak moments that the real one lacks, so this one's may not be real."]}, "run_times": {"this_property": ["r²SCAN single point with electric field gradients, 2 runs (14 atoms, spin-polarised): 50 s (320 k-points) and 1.7 min (756 k-points) on 16 vCPUs (Intel Xeon).", "r²SCAN single point (14 atoms, 320 k-points, spin-polarised): 37 s on 16 vCPUs (AMD EPYC).", "Together these used 51 vCPU-minutes."]}}